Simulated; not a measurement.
{"formula": "LuCuSn", "space_group": "P6_3/mmc", "property": "band gap", "method": {"name": "HSE06, without phonons or spin–orbit coupling", "program": "our DFT code", "known_error": "In our tests HSE06 closed several narrow gaps, of up to 0.3 eV, and an optical one of 0.75 eV. A zero can also be false where the real crystal has a lower symmetry."}, "notes": ["The remaining notes are on the crystal's structure and ground state.", "A real form can lie above another if it is made at high pressure or temperature. DFT can also misrank two forms, as r²SCAN puts rutile above anatase, and hcp Co above bcc."], "structure": {"cell": {"a": 4.444, "c": 7.197}, "sites": [["Lu", "2a", 0, 0, 0], ["Cu", "2c", "1/3", "2/3", 0.25], ["Sn", "2d", "1/3", "2/3", 0.75]], "relaxed_in": "r²SCAN", "starting_structure": "a calculated one from the Materials Project"}, "values": {"band_gap_eV": 0.0, "band_gap_with_spin_orbit_eV": null}, "ground_state": {"method": "r²SCAN", "program": "our DFT code", "energy_above_hull_meV_per_atom": 90, "band_gap_eV": 0.0, "band_gap_with_spin_orbit_eV": 0.0, "magnetic_order": "none"}, "repeats": [{"of": "relaxation and ground state", "report": ["Where the record gives no value, any figure that this repeat has for it isn't a value either.", "VASP relaxed LuCuSn again in r²SCAN, from our DFT code's structure but with its own starting spins, with VASP's own PAW files and energies of the elements. Our DFT code's values are in brackets.", "It has space group P6_3/mmc, with a = 4.451 Å (4.444 Å), c = 7.203 Å (7.197 Å).", "Formation energy: −0.530 eV per atom (−0.527).", "Volume: 20.60 Å³ per atom (20.52).", "Gap in HSE06: 0.00 eV (0.00).", "Gap in r²SCAN: 0.00 eV (0.00)."], "run_times": {"this_calculation": ["The learned potential PET-OMat, finite-difference Hessian to precondition DFT's relaxation, 2 runs (6 atoms): 9 s each on 4 vCPUs (AMD EPYC).", "Our DFT code, HSE06 single point with band energies (6 atoms, 32 k-points, bands at 2 k-points): 11 s on 16 vCPUs (Intel Xeon)."]}}], "notes_on_the_results": {"notes": ["HSE06 with spin–orbit coupling wasn't run, since so plain a metal would have no gap with it either.", "The remaining notes are on the crystal's structure and ground state.", "The crystal lies 90 meV per atom above another structure of this formula, one built by analogy with a form of LuAuSn, in space group F-43m."]}, "run_times": {"this_property": ["Our DFT code, HSE06 single point with band energies (6 atoms, 144 k-points, bands at 3 k-points): 26 s on 16 vCPUs (AMD EPYC)."]}}